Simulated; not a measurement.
{"formula": "CoP2O6", "space_group": "C2/c", "property": "Bader charges", "method": {"name": "r²SCAN+U (U = 2.3 eV on Co), with Bader's analysis of the density", "program": "our DFT code", "known_error": "In our tests on over 100 crystals, our DFT code's and VASP's mean charges of an element differed by 0.01 e in the median, and by about 0.3 e at most, in perchlorates, where our DFT code's match a calculation with all the electrons."}, "notes": ["Sites are numbered by element in the order of the structure's list, and are given only where an element's atoms differ by 0.05 e or more.", "A Bader charge is not an oxidation state: in a salt it's usually smaller, and in an alloy it also counts how the atoms share the space.", "Our own script averages the atoms' charges, and gives any maximum of the density on a bond between two like atoms of a non-metal or metalloid to those atoms.", "The remaining notes are on the crystal's structure and ground state.", "In our tests on oxides, the gap in r²SCAN with a U missed measured ones by 0.5 eV on average, and was about as often too wide as too narrow.", "r²SCAN+U can choose the wrong magnetic order, or give one to a crystal that really has none."], "caution": "The crystal's structure or ground state is in some doubt; see the notes after the results.", "structure": {"cell": {"a": 11.808, "b": 8.31, "c": 9.961, "beta": 118.6}, "sites": [["Co", "4c", 0.25, 0.25, 0], ["Co", "4e", 0, 0.5527, 0.25], ["P", "8f", 0.009, 0.2372, 0.4764], ["P", "8f", 0.1964, 0.0077, 0.6957], ["O", "8f", 0.0348, 0.3795, 0.408], ["O", "8f", 0.0477, 0.2574, 0.917], ["O", "8f", 0.0793, 0.113, 0.1558], ["O", "8f", 0.1406, 0.1387, 0.5622], ["O", "8f", 0.201, 0.4197, 0.8239], ["O", "8f", 0.2329, 0.0791, 0.846]], "relaxed_in": "r²SCAN+U (U = 2.3 eV on Co)", "starting_structure": "a measured one from the Crystallography Open Database"}, "values": {"mean_charges_e": {"Co": 1.53, "P": 3.89, "O": -1.55}, "charges_of_unlike_sites_e": {"O1": -1.52, "O2": -1.53, "O3": -1.61, "O4": -1.6, "O5": -1.52, "O6": -1.53}, "mean_basin_volumes_Å3": {"Co": 9.1, "P": 2.8, "O": 15.3}}, "ground_state": {"method": "r²SCAN+U", "program": "our DFT code", "energy_above_hull_meV_per_atom": 0, "magnetic_order": "ferrimagnetic", "kind_of_order_is_decided_in_this_method": false}, "notes_on_the_results": {"notes": ["The remaining notes are on the crystal's structure and ground state.", "The magnetic order is undecided, since the lowest states are too close to rank with confidence."]}, "run_times": {"this_property": ["Our DFT code, r²SCAN+U single point with Bader charges (36 atoms, 120 k-points, spin-polarised): 2.2 min on 16 vCPUs (AMD EPYC)."]}}